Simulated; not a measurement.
{"formula": "Ac4SeS5", "space_group": "Immm", "property": "relaxed structure and formation energy", "method": {"name": "r²SCAN+rVV10", "program": "dft", "known_error": "On compounds with a large volume per atom in our tests, it missed measured formation enthalpies by 0.06 eV per atom and volumes by 1.7% on average."}, "notes": ["A learned potential took the relaxation's first steps, and DFT finished it. No distortion of lower symmetry was looked for, except any that an order of spins or orbitals brings, so the crystal may be unstable against one.", "The values with spin–orbit coupling rest on a further run, with no atom moved. All the others leave it out.", "The hull is built from a list of measured and predicted phases of these elements, in the same method. Most of those were relaxed by a learned potential and then loosely by DFT, which in a few left the potential's cell as it was.", "A label such as Ac1 counts that element's sites, in the structure's order.", "The formation energy is relative to fcc Ac, trigonal Se and orthorhombic S₈.", "Our list of phases has no other structure of this formula, so none was compared.", "Actinium has no stable isotope, so this crystal is radioactive.", "The gap in r²SCAN+rVV10 is typically 20 to 30% too narrow, by our tests."], "structure": {"cell": {"a": 4.497, "b": 8.27, "c": 17.1}, "sites": [["Ac", "4g", 0, 0.2378, 0], ["Ac", "4i", 0, 0, 0.2871], ["Se", "2c", 0.5, 0.5, 0], ["S", "2b", 0, 0.5, 0.5], ["S", "8l", 0, 0.2719, 0.1683]], "relaxed_in": "r²SCAN+rVV10", "before_relaxation": {"source": "a calculated one from the Alexandria database", "space_group": "Immm", "cell": {"a": 4.515, "b": 8.308, "c": 17.156}, "sites": [["Ac", "4g", 0, 0.238, 0], ["Ac", "4i", 0, 0, 0.2869], ["Se", "2c", 0.5, 0.5, 0], ["S", "2b", 0, 0.5, 0.5], ["S", "8l", 0, 0.2734, 0.1684]]}}, "values": {"formation_energy_eV_per_atom": -2.421, "energy_above_hull_meV_per_atom": 112, "cohesive_energy_eV_per_atom": 5.76, "band_gap_eV": 1.41, "gap_is_direct": true, "least_direct_gap_eV": 1.41, "density_g_per_cm3": 5.99, "volume_Å3_per_atom": 31.8, "magnetic_order": "none", "formation_energy_with_spin_orbit_eV_per_atom": -2.416, "band_gap_with_spin_orbit_eV": 1.42, "least_direct_gap_with_spin_orbit_eV": 1.43, "dimensions_of_bonding": 3, "is_polar": false, "nearest_neighbours_Å": {"Ac–S": 2.89, "Ac–Se": 3.12}, "neighbours": {"Ac1": "4 S (2 at 2.89 and 2 at 2.99 Å), 2 Se at 3.12 Å and 1 Ac at 3.93 Å [AcS₄Se₂ octahedron, angles 85 to 98°]", "Ac2": "6 S at 3.03 Å and 1 Se at 3.64 Å", "Se": "6 Ac (4 at 3.12 and 2 at 3.64 Å)", "S1": "4 Ac at 2.99 Å", "S2": "4 Ac (1 at 2.89 and 3 at 3.03 Å)"}, "lowest_mixture_of_other_formulas": [{"formula": "Ac2S3", "space_group": "Pnma", "share_of_atoms": 0.5, "formation_energy_eV_per_atom": -2.557, "structure_is_by_analogy": true}, {"formula": "Ac2SeS2", "space_group": "Pnma", "share_of_atoms": 0.5, "formation_energy_eV_per_atom": -2.509, "structure_is_from": "our own calculations"}], "energy_above_that_mixture_meV_per_atom": 112}, "notes_on_the_results": {"notes": ["Through its 2 Se and 4 S, Ac1 shares edges with 8 Ac, and corners with 6 Ac (Ac–S/Se–Ac 126 to 180°). Through its 1 Se and 6 S, Ac2 shares edges with 10 Ac, and corners with 3 Ac.", "No moments survive from a start with parallel spins.", "The band gap is direct, at the zone-boundary point k = (0, 0, 1). Here k is in the reciprocal axes of the conventional cell."]}, "run_times": {"relaxation_and_ground_state": ["The learned potential PET-MAD, first guess at the structure, which DFT may not use (10 atoms): 13 s on 4 vCPUs (AMD EPYC).", "r²SCAN+rVV10 single point, 3 runs (10 atoms): from 28 s (24 k-points) to 98 s (45 k-points, spin-polarised) on 4 vCPUs (Intel Xeon), summing to 2.8 min.", "r²SCAN+rVV10 relaxation (10 atoms, 45 k-points, 6 steps): 41 s on 16 vCPUs (Intel Xeon).", "r²SCAN+rVV10 single point with band energies (10 atoms, 45 k-points, bands at 60 k-points): 14 s on 16 vCPUs (Intel Xeon).", "r²SCAN+rVV10 single point with band energies (10 atoms, 45 k-points, bands at 10 k-points): 33 s on 4 vCPUs (Intel Xeon).", "r²SCAN+rVV10+SOC single point with band energies (10 atoms, 24 k-points, bands at 10 k-points): 58 s on 16 vCPUs (Intel Xeon).", "Together these used 44 vCPU-minutes."]}}